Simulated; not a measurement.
{"formula": "Ag3AsS4", "space_group": "I-42m", "property": "pair of antisites", "of": {"defect": "Ag and As on each other's sites", "charge": 0}, "method": {"name": "r²SCAN supercell, relaxed in a fixed cell", "program": "dft", "known_error": "It wasn't checked against measurement; in our tests larger cells changed it by up to 0.52 eV, and may change it by more where the two atoms aren't neighbours or leave their sites."}, "notes": ["Two nearby atoms of unlike elements, from among Ag and As, were exchanged in a supercell of 64 atoms that repeats every 11.5 Å, and all atoms were relaxed in the fixed cell.", "Only the neutral defect was calculated, though in a crystal with a gap a charged one may cost less.", "An element's sites are numbered in the order in which the structure lists them.", "The remaining notes are on the crystal's structure and ground state.", "r²SCAN puts Cu's and Ag's filled d levels too high, so such a compound's gap is typically 0.6 to 1.1 eV too narrow, and can close."], "values": {"energy_to_exchange_two_nearby_atoms_eV": 2.61}, "structure": {"cell": {"a": 5.726, "c": 11.098}, "sites": [["Ag", "2a", 0, 0, 0], ["Ag", "4d", 0, 0.5, 0.25], ["As", "2b", 0, 0, 0.5], ["S", "8i", 0.222, 0.222, 0.3851]], "relaxed_in": "r²SCAN", "starting_structure": "a calculated one from the Open Quantum Materials Database"}, "ground_state": {"method": "r²SCAN", "program": "dft", "energy_above_hull_meV_per_atom": 10, "magnetic_order": "none"}, "notes_on_the_results": {"notes": ["The cheapest pair is Ag1–As (4.05 Å), whose exchange takes 2.61 eV.", "The mean distance to the atoms that were nearest to each site goes from 2.59 to 2.49 Å with As on Ag1's site (4 S, which end at 2.13 to 2.68 Å) and from 2.20 to 2.54 Å with Ag on As's site (4 S, which end at 2.34 to 3.04 Å). Those atoms are each site's nearest before the swap, and needn't be so afterwards. The distances that shorten by 0.4 Å or more, to under 3.6 Å, are 1 As–S from 2.59 to 2.13 Å, 3 Ag–Ag from 4.01 to 3.07 Å, 6 Ag–Ag from 4.01 to 3.53 Å, 2 S–S from 4.16 to 3.49 Å and 1 S–S from 4.50 to 3.58 Å. In all, 2 Ag and 2 S move by 0.7 to 1.1 Å.", "The crystal's gap in r²SCAN is 0.77 eV, and the swap leaves 2.0 empty states in it, about 0.5 eV above the valence band. Its filled levels lie up to about 0.2 eV above the valence band.", "A learned potential (PET-OMat) gave DFT its first guesses. It also pushed the atoms around this pair to look for other minima, and the lowest that it reached in that way led DFT to a higher form. Also relaxed: Ag2–As (3.99 Å), at the same energy; Ag1–As (4.05 Å) from a pushed guess, 0.11 eV higher.", "The remaining notes are on the crystal's structure and ground state.", "The crystal lies 10 meV per atom above another structure of this formula, a measured one (COD 1509825) in space group Pmn2_1."]}, "run_times": {"this_property": ["The learned potential PET-OMat, relaxations of a supercell with an antisite pair (64 atoms, 2 defect positions): 3.0 min on 16 vCPUs (AMD EPYC).", "r²SCAN relaxation in a fixed cell, 5 runs (64 atoms, 9 k-points): from 85 s (13 steps) to 5.1 min (14 steps) on 16 vCPUs (Intel Xeon), summing to 15 min.", "r²SCAN single point, 12 runs (64 atoms): from 25 s (9 k-points, spin-polarised) to 3.8 min (32 k-points) on 16 vCPUs, summing to 19 min.", "r²SCAN single point (8 atoms, 72 k-points): 9 s on 4 vCPUs (Intel Xeon).", "Together these used 9.7 vCPU-hours.", "Its runs, timed or not, include those on the perfect crystal."]}}